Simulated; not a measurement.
{"material": "amorphous CaHfO₃ on 4H-SiC", "family": "amorphous insulators on GaN and silicon carbide", "design": {"channel": "4H-SiC", "host": "Ca", "guest": "Hf", "share": 0.5, "nitrogen": 0}, "what": "one cell of amorphous CaHfO₃", "formula": "Ca21Hf21O63", "method": "Quenched from the melt with the learned potential PET-MAD, which also gave the vibrations, and relaxed with its cell in r²SCAN (our DFT code). The gap with vibrations is from one snapshot, so its difference from the gap at rest is noisy. A gap is at Γ. It passes over one filled level for every 20 anions, and up to as many empty ones that are spread over fewer than ten atoms. The optical permittivity is from r²SCAN in VASP.", "check_against_measurements": {"summary": "Barriers for holes were compared with 18 photoemission values from three groups, mostly of simple oxides on GaN. A change of insulator within one group's values was 0.63 eV off, against 1.03 eV for predicting no change, but among the metal oxides alone it was hardly better than predicting no change. Barriers for electrons failed the same check (1.6 eV off, no better than no change), and oxynitrides, the interface's own dipole and the other properties are unchecked.", "properties": {"barrier for holes": {"bar": "missed, with an error in a change of 0.63 eV, where 0.5 was allowed and predicting no change gives 1.03", "least_change_taken_as_resolved": "0.65 eV"}}, "failed": {"barrier for electrons": "an error in a change of 1.63 eV, against a bar of 0.50 and 1.60 for predicting no change"}}, "known_limit": "Against 12 measured cases on GaN and SiC, ten of this method's conduction edges were within about 0.8 eV, as often high as low. MgO's was about 3 eV too low, and that of an oxide of Al and Ti 1.5 eV too high. So a change in the barrier for electrons between insulators was no better than predicting none.", "caveats": ["By our own rule, a cell is partly crystallised if its cations' strongest Bragg peak is over half a perfect crystal's. Glassy ones have 0.15 to 0.4 of it, and some lie between.", "The hybrid's gaps of these glasses can miss those of real films by about 2 eV either way. Silica's is 9.9 eV against a measured 8.9 (Afanas'ev and Stesmans, 2000), and MgO's barriers on GaN are 2.3 eV for holes and 0.1 for electrons, against a measured 1.2 and 2.8 (Supardan and colleagues, 2019)."], "quench_ps": 14.4, "partly_crystallised": false, "density_g_cm3": 5.906, "optical_permittivity_zz": 3.466, "gap_ev": {"r2scan": 4.228, "hse06": 5.212, "dielectric_dependent_pbe0": 6.303, "dielectric_dependent_pbe0_with_vibrations": 6.033}, "cations": {"Ca": {"anions_around": 5.714, "median_bond_angstrom": 2.38}, "Hf": {"anions_around": 5.667, "median_bond_angstrom": 2.068}}, "largest_force_left_ev_angstrom": 0.039, "structure_from_learned_potential": {"lattice_angstrom": [[11.666, 0.0, 0.0], [0.0, 11.666, 0.0], [0.0, 0.0, 11.666]], "sites_fractional": [["O", 0.8996, 0.7207, 0.3821], ["Ca", 0.9551, 0.8713, 0.0778], ["Hf", 0.4001, 0.1474, 0.0679], ["Hf", 0.6254, 0.685, 0.6336], ["Ca", 0.7415, 0.6175, 0.0124], ["Ca", 0.8482, 0.5479, 0.7416], ["O", 0.0863, 0.7303, 0.9937], ["O", 0.0561, 0.1492, 0.5337], ["O", 0.2609, 0.1045, 0.4095], ["O", 0.811, 0.4749, 0.3993], ["O", 0.1823, 0.8779, 0.7911], ["O", 0.9124, 0.5279, 0.9366], ["Hf", 0.8267, 0.5932, 0.2809], ["Hf", 0.5089, 0.7371, 0.9133], ["O", 0.8299, 0.0169, 1.0], ["Hf", 0.1341, 0.5294, 0.606], ["Ca", 0.66, 0.0066, 0.0665], ["Hf", 0.0179, 0.5784, 0.0819], ["Ca", 0.94, 0.0476, 0.4119], ["Ca", 0.6949, 0.1255, 0.6304], ["O", 0.7402, 0.7879, 0.5583], ["O", 0.9087, 0.7419, 0.7399], ["O", 0.9721, 0.591, 0.5884], ["O", 0.3898, 0.8005, 0.0333], ["O", 0.0612, 0.2053, 0.817], ["Ca", 0.3306, 0.7776, 0.6901], ["Hf", 0.2976, 0.6941, 0.1376], ["O", 0.3384, 0.0814, 0.907], ["O", 0.4741, 0.6992, 0.5699], ["Hf", 0.1966, 0.2529, 0.4743], ["O", 0.3007, 0.2786, 0.0541], ["O", 0.4813, 0.1228, 0.6837], ["Hf", 0.6331, 0.0973, 0.3306], ["O", 0.8827, 0.1115, 0.7244], ["O", 0.2983, 0.037, 0.1399], ["Hf", 0.4739, 0.3129, 0.3349], ["O", 0.5516, 0.4723, 0.3947], ["Ca", 0.2332, 0.9403, 0.9809], ["Hf", 0.0617, 0.7679, 0.8275], ["O", 0.8376, 0.2789, 0.5332], ["O", 0.715, 0.5022, 0.1703], ["O", 0.6479, 0.8197, 0.9981], ["O", 0.6969, 0.5374, 0.6069], ["Hf", 0.5016, 0.0354, 0.8261], ["Ca", 0.2297, 0.4235, 0.1644], ["O", 0.0536, 0.0531, 0.0477], ["O", 0.3651, 0.3276, 0.463], ["O", 0.303, 0.4913, 0.6463], ["O", 0.4123, 0.6397, 0.8131], ["Ca", 0.1531, 0.1603, 0.1919], ["Hf", 0.9602, 0.2475, 0.6489], ["O", 0.1395, 0.4224, 0.8198], ["O", 0.0765, 0.4179, 0.0506], ["O", 0.4468, 0.4178, 0.2009], ["Hf", 0.2829, 0.5224, 0.8296], ["Ca", 0.1059, 0.7197, 0.3443], ["O", 0.4206, 0.6552, 0.2493], ["Ca", 0.4564, 0.4346, 0.0066], ["Hf", 0.8865, 0.1201, 0.1442], ["O", 0.9665, 0.5091, 0.2338], ["O", 0.4772, 0.1745, 0.2286], ["O", 0.6563, 0.6929, 0.8041], ["Ca", 0.7725, 0.8681, 0.8356], ["O", 0.3038, 0.9333, 0.5793], ["O", 0.0819, 0.37, 0.553], ["O", 0.1627, 0.6452, 0.7452], ["O", 0.7269, 0.145, 0.19], ["O", 0.9075, 0.3728, 0.7554], ["O", 0.7468, 0.0367, 0.4404], ["O", 0.6301, 0.2667, 0.387], ["Ca", 0.5489, 0.7899, 0.1649], ["Hf", 0.5658, 0.5486, 0.2361], ["Ca", 0.4341, 0.3336, 0.659], ["Hf", 0.952, 0.0866, 0.8922], ["O", 0.3845, 0.3834, 0.8398], ["O", 0.5471, 0.6082, 0.0484], ["O", 0.9745, 0.1867, 0.272], ["O", 0.4957, 0.062, 0.4362], ["O", 0.1682, 0.3163, 0.317], ["O", 0.8824, 0.688, 0.1248], ["O", 0.6651, 0.6889, 0.2848], ["O", 0.2387, 0.8191, 0.238], ["O", 0.9705, 0.9129, 0.8703], ["Ca", 0.3816, 0.5648, 0.4733], ["Ca", 0.3582, 0.9685, 0.3056], ["Ca", 0.7483, 0.8545, 0.3558], ["Hf", 0.375, 0.0778, 0.553], ["O", 0.8902, 0.9656, 0.2334], ["O", 0.6616, 0.0069, 0.7831], ["O", 0.1933, 0.6118, 0.4736], ["O", 0.0112, 0.8781, 0.5271], ["O", 0.2994, 0.5521, 0.008], ["O", 0.4594, 0.8702, 0.8134], ["Ca", 0.9672, 0.3622, 0.3632], ["Ca", 0.2478, 0.2411, 0.8366], ["O", 0.6176, 0.3093, 0.6261], ["O", 0.1578, 0.607, 0.1888], ["Ca", 0.1254, 0.9914, 0.6356], ["Hf", 0.6987, 0.3886, 0.5037], ["Hf", 0.9959, 0.3655, 0.9072], ["Hf", 0.91, 0.7478, 0.5583], ["O", 0.5944, 0.9467, 0.2489], ["O", 0.2711, 0.1978, 0.632], ["O", 0.9133, 0.2317, 0.9935], ["O", 0.5444, 0.1199, 0.9744]]}, "structure_after_r2scan": {"lattice_angstrom": [[11.942, 0.041, 0.023], [0.041, 11.828, 0.207], [0.023, 0.207, 11.146]], "sites_fractional": [["O", 0.8917, 0.7276, 0.3833], ["Ca", 0.9663, 0.8725, 0.0912], ["Hf", 0.3968, 0.1393, 0.0719], ["Hf", 0.6264, 0.6863, 0.6314], ["Ca", 0.7409, 0.6315, 0.0066], ["Ca", 0.8494, 0.5489, 0.7382], ["O", 0.0884, 0.7233, 0.9936], ["O", 0.0506, 0.1544, 0.5379], ["O", 0.2338, 0.0998, 0.4046], ["O", 0.8092, 0.4755, 0.4028], ["O", 0.1916, 0.8752, 0.7877], ["O", 0.9122, 0.5248, 0.939], ["Hf", 0.8192, 0.6019, 0.2853], ["Hf", 0.5097, 0.7398, 0.9097], ["O", 0.8456, 0.0123, 0.0045], ["Hf", 0.1365, 0.5268, 0.6094], ["Ca", 0.6693, 0.0165, 0.0393], ["Hf", 0.0153, 0.5768, 0.0812], ["Ca", 0.9267, 0.0558, 0.4286], ["Ca", 0.6973, 0.1353, 0.6369], ["O", 0.7451, 0.7938, 0.5715], ["O", 0.9126, 0.7367, 0.7498], ["O", 0.984, 0.6014, 0.5839], ["O", 0.3847, 0.7945, 0.0281], ["O", 0.0604, 0.212, 0.8137], ["Ca", 0.3348, 0.782, 0.6826], ["Hf", 0.2942, 0.6849, 0.136], ["O", 0.3381, 0.0741, 0.9044], ["O", 0.4794, 0.7065, 0.5611], ["Hf", 0.1888, 0.2497, 0.4814], ["O", 0.2789, 0.2536, 0.0621], ["O", 0.4878, 0.1203, 0.6636], ["Hf", 0.6264, 0.0976, 0.3211], ["O", 0.881, 0.1121, 0.7299], ["O", 0.3146, 0.0211, 0.1573], ["Hf", 0.4789, 0.3167, 0.3322], ["O", 0.5475, 0.4691, 0.4018], ["Ca", 0.2353, 0.9349, 0.9913], ["Hf", 0.0694, 0.7692, 0.8227], ["O", 0.8313, 0.2765, 0.5337], ["O", 0.7127, 0.5124, 0.1734], ["O", 0.638, 0.8252, 0.9957], ["O", 0.6968, 0.5421, 0.6039], ["Hf", 0.4951, 0.0347, 0.8187], ["Ca", 0.2336, 0.4144, 0.1552], ["O", 0.0698, 0.0448, 0.0463], ["O", 0.3714, 0.2796, 0.4628], ["O", 0.3061, 0.4809, 0.6382], ["O", 0.4204, 0.6346, 0.8084], ["Ca", 0.1554, 0.1532, 0.2047], ["Hf", 0.9557, 0.2499, 0.6524], ["O", 0.1418, 0.4279, 0.819], ["O", 0.0687, 0.4157, 0.0614], ["O", 0.4449, 0.432, 0.1986], ["Hf", 0.2906, 0.52, 0.8271], ["Ca", 0.0869, 0.6836, 0.3361], ["O", 0.4162, 0.665, 0.2595], ["Ca", 0.4758, 0.4411, 1.0], ["Hf", 0.8848, 0.1223, 0.1506], ["O", 0.97, 0.5319, 0.2521], ["O", 0.4913, 0.1968, 0.2119], ["O", 0.6591, 0.6888, 0.8084], ["Ca", 0.7815, 0.876, 0.8224], ["O", 0.3101, 0.935, 0.5559], ["O", 0.0794, 0.371, 0.5563], ["O", 0.1737, 0.6454, 0.7439], ["O", 0.7287, 0.1528, 0.182], ["O", 0.9069, 0.3771, 0.7557], ["O", 0.7338, 0.0406, 0.445], ["O", 0.6247, 0.2619, 0.3977], ["Ca", 0.5368, 0.8095, 0.1712], ["Hf", 0.5638, 0.5608, 0.2352], ["Ca", 0.4374, 0.3257, 0.6607], ["Hf", 0.966, 0.0827, 0.8954], ["O", 0.3833, 0.3765, 0.8462], ["O", 0.5466, 0.6138, 0.0514], ["O", 0.9725, 0.1903, 0.2775], ["O", 0.4782, 0.0471, 0.4019], ["O", 0.1656, 0.3199, 0.3195], ["O", 0.8816, 0.6915, 0.1203], ["O", 0.6593, 0.6955, 0.2895], ["O", 0.2093, 0.8051, 0.2222], ["O", 0.9816, 0.9137, 0.8629], ["Ca", 0.3832, 0.5792, 0.4683], ["Ca", 0.3051, 0.9313, 0.3354], ["Ca", 0.7508, 0.8643, 0.353], ["Hf", 0.3768, 0.085, 0.5322], ["O", 0.897, 0.9701, 0.247], ["O", 0.6587, 0.0139, 0.8008], ["O", 0.1988, 0.6118, 0.4717], ["O", 0.0063, 0.8885, 0.5423], ["O", 0.3082, 0.5477, 0.0076], ["O", 0.4644, 0.8703, 0.798], ["Ca", 0.9665, 0.3647, 0.36], ["Ca", 0.2435, 0.2379, 0.8429], ["O", 0.6212, 0.3187, 0.6457], ["O", 0.1631, 0.5894, 0.1837], ["Ca", 0.1403, 0.9987, 0.6307], ["Hf", 0.6945, 0.3891, 0.5058], ["Hf", 0.9984, 0.3658, 0.9096], ["Hf", 0.9125, 0.7563, 0.5628], ["O", 0.6223, 0.9535, 0.2316], ["O", 0.2648, 0.1799, 0.6401], ["O", 0.9222, 0.2273, 0.9973], ["O", 0.5345, 0.1225, 0.9678]]}, "run_times": ["r²SCAN and HSE06 on the channel's crystal in our DFT code (8 atoms): 8 s on 16 vCPUs (Intel Xeon).", "melt, quench and vibrations of the glass with PET-MAD, 6 runs (105 atoms): 2,150 to 2,675 s each on 4 vCPUs (AMD EPYC).", "r²SCAN relaxation of the glass in our DFT code, 6 runs (105 atoms): 153 to 1,442 s each on 16 vCPUs (AMD EPYC, Intel Xeon).", "levels of the glass in our DFT code, once with HSE06 and twice with dielectric-dependent PBE0, 6 runs (105 atoms): 426 to 1,017 s each on 16 vCPUs (AMD EPYC, Intel Xeon).", "melt and quench of the insulator on the channel with PET-MAD, 10 runs (275 atoms): 620 to 1,022 s each on 16 vCPUs (AMD EPYC, Intel Xeon).", "r²SCAN relaxation of the stack in our DFT code, 10 runs (371 atoms): 249 to 514 s each on 16 vCPUs (AMD EPYC, Intel Xeon)."]}